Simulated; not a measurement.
{"property": "core-level binding energies and their shifts (XPS)", "surface": "Si(111), with one OH on each top Si atom", "species": "MoO2Cl2 (dichlorodioxomolybdenum), after a reaction on the surface. It is split into Cl2MoO (bonded to the surface's O) and O (bonded to the surface's Si). Within the adsorbate 1 Mo–O bond opened. Within the slab 1 Si–Si bond opened.", "structure_from": "r²SCAN+rVV10 in our DFT code relaxed it, after a search with a learned potential. That search was for the whole adsorbate and met this product on the way, so other products may lie lower, and the barrier to it wasn't calculated. In that functional it lies at -1.70 eV from the clean slab and the free adsorbate.", "series": ["Core levels of the products of the adsorption of MoO2Cl2 on Si(111), changing how the surface is ended"], "slab": "The slab was cut from the bulk crystal, with 3 bilayers and an H-capped back. The lowest bilayer and its H are held. The best arrangements from annealing with the learned potential PET-MAD-S were at most 0.01 eV lower in DFT. Here its cell has 54 Si, 18 H, 11 O, Mo and 2 Cl in all, on 1.15 nm², which makes 0.87 of the added species per nm². The full, ordered layer is an idealised ending.", "definition": "A binding energy is the energy that takes one electron out of that atom's core shell, with the other electrons relaxed and the nuclei held, as in the main line of an X-ray photoelectron spectrum (XPS). It counts from the clean face's vacuum level, with the substrate's own lines held where they are on the clean face, as spectra are aligned in practice. A measured spectrum counts from the sample's Fermi level, and so lies several eV lower, so it's the distances between the lines here, the substrate's included, that compare with one. A shift is this line less the other, so that a positive one is a higher binding energy. Its initial-state part is the change in the depth of the shell's Kohn–Sham level without a hole, and its final-state part is the rest, which is negative where the hole is better screened. Satellites, multiplets and vibrations are left out.", "method": "Plane-wave PAW DFT in VASP 6.6.1, in r²SCAN, HSE06 and PBEsol, all on that one structure, with a cutoff of 450 eV, real-space projectors, Gaussian smearing of 0.05 eV, a shifted 2×2 mesh, and the Coulomb kernel cut off across the vacuum. The PAW files are Si_GW, H, O, Mo_sv and Cl_GW. Each energy is the difference of two self-consistent total energies, with and without the hole (ΔSCF). The hole is spherical and has no spin, and the rest of the core is frozen. The runs have no spin. The electron leaves the slab. Our own classical correction turns the thin slab, with a hole in every cell, into a thick solid with one hole. It treats the hole as a charge in a layered dielectric (after Komsa and Pasquarello, Phys. Rev. Lett. 110, 095505, 2013), whose permittivity is the slab's own answer to a field in r²SCAN. With a hole the bands' fillings are held, with few or no empty bands, so VASP's warnings of too few bands and of their order are expected. The energy is minimised until a step gains under 3 meV, or for at most 16 steps (twice, if those still gain over 30), in PBEsol from the ground state's orbitals, and then in each other functional from the last one's. That aims at the state which grows out of the ground state, though where the hole pulls an empty level down, electrons can drift into it. HSE06 took one point of that mesh, plus r²SCAN's change from there to the whole mesh. Charges are Bader's, from critic2, and count the hole's own. They're only a rough guide to a shift, since a hole makes its atom's basin swell, and the border between two atoms of one element moves easily. So a species' gain of Bader electrons overstates what the hole draws from the slab, most of all where its atom is bonded to the surface. A bond here is a distance within about 0.4 Å of the sum of two covalent radii.", "scale": "", "known_errors": "Our lab check was on bare and ended faces of Si, Ge, diamond and SiC, small organic molecules on Si and Ge, and bare III–V faces. r²SCAN missed 31 measured shifts between two lines of one element in one sample by 0.12 eV on average, or 25% of their mean size (HSE06 by 0.12 eV and PBEsol by 0.14 eV), and by 0.6 at most, and had the right sign in 24 of the 25 of 0.2 eV or more. It missed 6 distances between lines of unlike elements by 0.17 eV on average, or 0.06% (HSE06 by 0.16 eV and PBEsol by 0.24 eV), and by 0.3 at most. In a change of those from one species or surface to another it missed by 0.23 eV, or 25% of the changes' mean size. That met our own marks. It had no case like this one, with such a species on this sort of substrate, so these values' errors may be larger. A transition metal's own line in a compound is less sure: r²SCAN missed 6 measured shifts of Ti, Cr, Fe and Co between gases by 0.45 eV on average, or 18% (HSE06 by 0.30 eV). The scale of Mo is set in a metallic crystal, and carries over to other materials less well. On such scales r²SCAN's binding energies of gases were off from measurements by -0.1 to +0.1 eV for Sn, -1.2 to -0.3 eV for Ti, -1.1 to -0.3 eV for Cr, +0.3 to +0.4 eV for Fe and +0.2 to +0.9 eV for Co (at most 0.3%), and no other element was tested. A distance between such a line and another element's has that error too, and shifts between like compounds should be surer. On the molecules by which we chose the PAW files, r²SCAN's shifts differed on average from those of all-electron PySCF, whose whole core relaxes, by 0.17 eV for Mo (3%; 4 molecules; 0.04 eV in the final-state part alone), 0.03 eV for O (2%; 8 molecules; 0.05 eV in the final-state part alone), 0.09 eV for Cl (3%; 7 molecules; 0.03 eV in the final-state part alone) and 0.18 eV for Si (7%; 6 molecules; 0.11 eV in the final-state part alone). In tests on a few insulators and semiconductors, a line moved by 0.03 eV on average and 0.16 at most with the holes twice as far apart, at the same coverage (21 holes, in PBEsol); by 0.03 eV on average and 0.10 at most with a thicker slab (9 holes, in PBEsol); by 0.01 eV on average and 0.08 at most with a finer k-mesh (15 holes, in PBEsol); by 0.03 eV on average and 0.13 at most with a cutoff of 600 eV and exact projectors (9 holes, in r²SCAN). No shift of a surface species from a free molecule was checked against measurements, and such a one also has the error of the face's vacuum level. The lines are for this coverage, and include the field of the species in the other cells. In three PBEsol tests outside metals, a quarter of the coverage moved a line by 0.14 to 0.37 eV, or 14 to 27% of the species' change to the vacuum level. A line also depends on its structure: bonds 0.02 Å shorter moved one molecule's Hf 4f by 0.22 eV.", "substrate": {"about": "Its own lines are of a hole on one atom near the clean slab's middle, which is only 5 Å under its outermost atoms, moved by their initial-state shifts to the mean of that element's atoms there.", "binding_energy_eV": {"Si 2p3/2": {"r²SCAN": 103.62, "HSE06": 103.79, "PBEsol": 103.75}}, "electronic_permittivity_in_the_slab's_middle_in_r²SCAN": 11.0, "change_of_the_vacuum_level_from_the_clean_face's_in_r²SCAN_eV": 1.49}, "lines": [{"line": "Mo 3d5/2", "atom": "Mo1", "which_is": "Mo in Cl2MoO2, bonded to 2 O and 2 Cl, and to 2 O of the surface", "atoms_like_it_with_itself": 1, "bond_lengths_ang": {"O": [1.67, 2.3], "Cl": [2.32, 2.43], "surface O": [2.16, 2.39]}, "height_over_the_clean_face's_outermost_heavy_atom_ang": 0.8, "rerun": "So r²SCAN and HSE06 were run again from r²SCAN's own ground state, which stops sooner, with less of that transfer, and those are the values here. Where a transfer is real, the first value may be the better one. PBEsol's correction for the images takes the new dipole too. At first r²SCAN gave 234.32 eV.", "doubt": "Its energy was slow to settle, probably as electrons drifted into a level that the hole pulls down. So every functional's value may include some or all of that transfer, and a measured line may be split, or lie higher. ", "binding_energy_eV": {"r²SCAN": 234.52, "HSE06": 234.97, "PBEsol": 234.21}, "shifts": [{"from": "free MoO2Cl2's Mo bonded to 2 O and 2 Cl", "eV": {"r²SCAN": -5.1, "HSE06": -5.3, "PBEsol": -4.94}, "initial-state_part_in_r²SCAN_eV": -3.22, "final-state_part_in_r²SCAN_eV": -1.88}], "in_r²SCAN": {"bader_charge_without_and_with_the_hole_e": [2.02, 1.9], "species'_gain_of_bader_electrons_with_the_hole": 0.4, "correction_for_the_hole's_images_already_included_eV": 2.89}}, {"line": "O 1s", "atom": "O2", "which_is": "O in Cl2MoO2, bonded to Mo, and to 2 Si of the surface", "atoms_like_it_with_itself": 1, "bond_lengths_ang": {"Mo": [2.3], "surface Si": [1.68, 1.72]}, "height_over_the_clean_face's_outermost_heavy_atom_ang": -1.2, "binding_energy_eV": {"r²SCAN": 536.09, "HSE06": 536.12, "PBEsol": 536.11}, "shifts": [{"from": "free MoO2Cl2's O bonded to Mo", "eV": {"r²SCAN": -2.31, "HSE06": -2.33, "PBEsol": -2.36}, "initial-state_part_in_r²SCAN_eV": -0.98, "final-state_part_in_r²SCAN_eV": -1.33}], "in_r²SCAN": {"bader_charge_without_and_with_the_hole_e": [-1.63, -1.0], "species'_gain_of_bader_electrons_with_the_hole": 0.24, "correction_for_the_hole's_images_already_included_eV": 2.58}}, {"line": "Cl 2p3/2", "atom": "Cl3", "which_is": "Cl in Cl2MoO2, bonded to Mo", "atoms_like_it_with_itself": 2, "bond_lengths_ang": {"Mo": [2.32]}, "height_over_the_clean_face's_outermost_heavy_atom_ang": 2.6, "binding_energy_eV": {"r²SCAN": 202.21, "HSE06": 202.13, "PBEsol": 202.37}, "shifts": [{"from": "free MoO2Cl2's Cl bonded to Mo", "eV": {"r²SCAN": -4.34, "HSE06": -4.46, "PBEsol": -4.2}, "initial-state_part_in_r²SCAN_eV": -2.84, "final-state_part_in_r²SCAN_eV": -1.5}], "in_r²SCAN": {"bader_charge_without_and_with_the_hole_e": [-0.57, 0.08], "species'_gain_of_bader_electrons_with_the_hole": 0.22, "range_of_the_like_atoms'_initial-state_shifts_from_this_one_eV": [0.0, 0.33], "correction_for_the_hole's_images_already_included_eV": 3.12}}, {"line": "O 1s", "atom": "O4", "which_is": "O in Cl2MoO2, bonded to Mo", "atoms_like_it_with_itself": 1, "bond_lengths_ang": {"Mo": [1.67]}, "hydrogen_bonds": ["accepted from O, 1.83 Å from the H"], "height_over_the_clean_face's_outermost_heavy_atom_ang": 1.1, "doubt": "Its energy was slow to settle, probably as electrons drifted into a level that the hole pulls down. So every functional's value may include some or all of that transfer, and a measured line may be split, or lie higher. ", "binding_energy_eV": {"r²SCAN": 535.23, "HSE06": 535.13, "PBEsol": 535.4}, "shifts": [{"from": "free MoO2Cl2's O bonded to Mo", "eV": {"r²SCAN": -3.17, "HSE06": -3.31, "PBEsol": -3.07}, "initial-state_part_in_r²SCAN_eV": -1.52, "final-state_part_in_r²SCAN_eV": -1.65}], "in_r²SCAN": {"bader_charge_without_and_with_the_hole_e": [-0.85, -0.56], "species'_gain_of_bader_electrons_with_the_hole": 0.31, "correction_for_the_hole's_images_already_included_eV": 2.89}}, {"line": "Si 2p3/2", "atom": "Si5", "which_is": "surface Si bonded to 3 Si, and to O of the species", "atoms_like_it_with_itself": 1, "bond_lengths_ang": {"Si": [2.3, 2.31, 2.37], "species O": [1.72]}, "height_over_the_clean_face's_outermost_heavy_atom_ang": -2.4, "binding_energy_eV": {"r²SCAN": 104.38, "HSE06": 104.58, "PBEsol": 104.4}, "shifts": [{"from": "the substrate's own line", "eV": {"r²SCAN": 0.76, "HSE06": 0.79, "PBEsol": 0.65}, "initial-state_part_in_r²SCAN_eV": 0.47, "final-state_part_in_r²SCAN_eV": 0.29}], "in_r²SCAN": {"bader_charge_without_and_with_the_hole_e": [0.61, -0.51], "correction_for_the_hole's_images_already_included_eV": 2.5}}, {"line": "O 1s", "atom": "O6", "which_is": "surface O bonded to H and Si, and to Mo of the species", "atoms_like_it_with_itself": 2, "bond_lengths_ang": {"H": [0.97], "Si": [1.7], "species Mo": [2.39]}, "height_over_the_clean_face's_outermost_heavy_atom_ang": -0.1, "binding_energy_eV": {"r²SCAN": 536.86, "HSE06": 536.83, "PBEsol": 536.83}, "in_r²SCAN": {"bader_charge_without_and_with_the_hole_e": [-1.45, -1.0], "range_of_the_like_atoms'_initial-state_shifts_from_this_one_eV": [0.0, 0.22], "correction_for_the_hole's_images_already_included_eV": 2.67}}, {"line": "Si 2p3/2", "atom": "Si7", "which_is": "surface Si bonded to O and 2 Si, and to O of the species", "atoms_like_it_with_itself": 1, "bond_lengths_ang": {"O": [1.65], "Si": [2.32, 2.32], "species O": [1.68]}, "height_over_the_clean_face's_outermost_heavy_atom_ang": -1.4, "binding_energy_eV": {"r²SCAN": 105.12, "HSE06": 105.27, "PBEsol": 105.06}, "shifts": [{"from": "the substrate's own line", "eV": {"r²SCAN": 1.5, "HSE06": 1.48, "PBEsol": 1.31}, "initial-state_part_in_r²SCAN_eV": 0.81, "final-state_part_in_r²SCAN_eV": 0.69}], "in_r²SCAN": {"bader_charge_without_and_with_the_hole_e": [1.43, 0.77], "correction_for_the_hole's_images_already_included_eV": 2.55}}], "agreement_of_the_functionals": {"shifts_whose_sign_they_agree_on": 6, "shifts_whose_sign_they_disagree_on": 0, "their_mean_span": "0.21 eV, or 7% of the shifts' mean size"}, "clean_face's_top_atoms'_binding_energies_in_r²SCAN_eV": ["O bonded to H and Si, 0.0 Å deep: 536.43", "Si bonded to O and 3 Si, 1.7 Å deep: 104.40", "Si bonded to 4 Si, 2.4 Å deep: 103.34"], "structure": {"about": "In Å, with z along the outward normal. The atoms with lines are numbered, and the rest of the species and the slab's nearest atoms follow.", "cell_ang": [[11.531, 0.0, 0.0], [-5.766, 9.986, 0.0], [0.0, 0.0, 23.0]], "atoms": ["Mo1 0.00 0.00 0.00", "O2 -0.65 -0.85 -2.03", "Cl3 1.43 0.60 1.73", "O4 -1.53 0.63 0.26", "Si5 0.37 -0.18 -3.24", "O6 1.96 -1.02 -0.90", "Si7 -2.11 -1.65 -2.27", "Cl -0.31 -2.23 0.92", "H 2.68 -1.06 -0.25", "O -2.78 -1.97 -0.79", "Si 2.26 -1.30 -2.55", "H -3.03 1.50 -0.28", "H -2.12 -2.12 -0.08", "O 0.70 1.85 -0.87", "H 0.16 -4.02 -0.27", "Si 0.40 2.02 -2.54", "Si -1.67 -3.69 -3.29", "Si -3.64 -0.25 -3.31", "Si 0.17 -0.32 -5.60", "O -3.73 1.96 -0.79", "H 1.26 2.46 -0.35", "O 0.33 -4.82 -0.80", "H 6.78 -1.42 -0.41", "Si 4.16 -0.22 -3.30", "Si 6.01 -1.36 -2.49", "Si 2.19 -3.57 -3.23", "Si -3.60 -4.76 -2.51", "H -3.58 -4.21 -0.33"]}, "run_times": ["the ground state of a slab in VASP, in PBEsol and then r²SCAN, with its answer to a field (86 atoms): 582 s on 16 vCPUs (Intel Xeon).", "the ground state of a slab in VASP, in PBEsol and then r²SCAN and then HSE06 (86 atoms): 642 s on 16 vCPUs (Intel Xeon).", "a core hole of a slab in VASP, in PBEsol and then r²SCAN, 7 runs (86 atoms): 263 to 686 s each on 16 vCPUs (AMD EPYC, Intel Xeon).", "a core hole of a slab in VASP, in PBEsol and then r²SCAN and then HSE06, 7 runs (86 atoms): 440 to 942 s each on 16 vCPUs (AMD EPYC, Intel Xeon).", "a core hole of a slab in VASP, in r²SCAN (86 atoms): 398 s on 16 vCPUs (Intel Xeon).", "a core hole of a slab in VASP, in r²SCAN and then HSE06 (86 atoms): 605 s on 16 vCPUs (Intel Xeon)."]}